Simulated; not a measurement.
{"formula": "Y3CoIn", "space_group": "P-1", "property": "Bader charges", "method": {"name": "r²SCAN, with Bader's analysis of the density", "program": "our DFT code", "known_error": "In our tests on over 100 crystals, our DFT code's and VASP's mean charges of an element differed by 0.01 e in the median, and by about 0.3 e at most, in perchlorates, where our DFT code's match a calculation with all the electrons."}, "notes": ["Sites are numbered by element in the order of the structure's list, and are given only where an element's atoms differ by 0.05 e or more.", "A Bader charge is not an oxidation state: in a salt it's usually smaller, and in an alloy it also counts how the atoms share the space.", "Our own script averages the atoms' charges, and gives any maximum of the density on a bond between two like atoms of a non-metal or metalloid to those atoms.", "Electrons between the atoms, as in an electride, count as an atom's unless the density has a maximum there.", "The remaining notes are on the crystal's structure and ground state.", "r²SCAN puts the magnetic metals Cr, Fe and Co too low in energy beside many of their compounds, so one that has been made can seem unstable, most of all where that element is among its competing phases.", "r²SCAN can give a metal moments that are too large, or that the real one lacks, and can choose the wrong order."], "caution": "The crystal's structure or ground state is in some doubt; see the notes after the results.", "values": {"mean_charges_e": {"Y": 1.33, "Co": -2.17, "In": -1.81}, "charges_of_unlike_sites_e": {"Y1": 1.31, "Y2": 1.29, "Y3": 1.38}, "mean_basin_volumes_Å3": {"Y": 20.0, "Co": 29.5, "In": 40.8}}, "structure": {"cell": {"a": 5.467, "b": 6.409, "c": 8.585, "alpha": 71.66, "beta": 78.92, "gamma": 66.35}, "sites": [["Y", "2i", 0.0232, 0.1709, 0.118], ["Y", "2i", 0.3643, 0.4785, 0.2197], ["Y", "2i", 0.3684, 0.17, 0.6773], ["Co", "2i", 0.4509, 0.8543, 0.9793], ["In", "2i", 0.1115, 0.7412, 0.5276]], "relaxed_in": "r²SCAN", "starting_structure": "a calculated one from the Alexandria database"}, "ground_state": {"method": "r²SCAN", "program": "our DFT code", "energy_above_hull_meV_per_atom": 99, "magnetic_order": "antiferromagnetic"}, "notes_on_the_results": {"notes": ["The remaining notes are on the crystal's structure and ground state.", "Against the structure on which the magnetic orders were first compared, the lowest one's relaxation strains the crystal by up to 1.0% and shifts atoms by up to 0.08 Å."]}, "run_times": {"this_property": ["Our DFT code, r²SCAN single point with Bader charges (20 atoms, 192 k-points, spin-polarised): 5.2 min on 16 vCPUs (AMD EPYC)."]}}